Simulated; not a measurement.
{"formula": "Hf4CoGa", "space_group": "P4/mcc", "property": "electric field gradients and quadrupole couplings", "method": {"name": "r²SCAN", "program": "dft", "known_error": "In our tests on 74 crystals, none a known magnet or with a U, 83 quadrupole couplings lay typically 10% from the measured ones, but small ones can be far off, and in four salts with nearly degenerate d orbitals Fe's Mössbauer splittings were mostly 1.6 to 3 times too large."}, "notes": ["The gradients are for atoms at rest. Vzz is the tensor's principal value of largest size. A coupling is the size of eQVzz/h, for the isotope's tabulated quadrupole moment Q (Stone, IAEA, INDC(NDS)-0833, 2021).", "Spin–orbit coupling is left out, which can move the gradients at and beside Hf. In our tests it moved some heavy elements' by next to nothing, and Bi's in Bi₂Se₃ by over half.", "The gradients are those of the magnetic state, whose order, uneven filling of the orbitals or slight distortion can give a site a gradient or an asymmetry that the structure's symmetry forbids. Where it makes a site's atoms differ, the largest is given. An NQR line leaves out the hyperfine field of that order, which would split it.", "The remaining notes are on the crystal's structure and ground state.", "r²SCAN puts the magnetic metals Cr, Fe and Co too low in energy beside many of their compounds, so one that has been made can seem unstable, most of all where that element is among its competing phases."], "caution": "Some of these results are doubtful; see the notes after them.", "values": {"sites": {"Hf": {"Vzz_1e21_V_per_m2": 16.4, "asymmetry": 0.13, "isotope": "177Hf", "quadrupole_coupling_size_MHz": 1336, "highest_NQR_line_MHz": 286}, "Co": {"Vzz_1e21_V_per_m2": -2.08, "asymmetry": 0.0, "isotope": "59Co", "quadrupole_coupling_size_MHz": 21.1, "highest_NQR_line_MHz": 4.53}, "Ga": {"Vzz_1e21_V_per_m2": 6.63, "asymmetry": 0.0, "Vzz_axis": "along c (towards a neighbouring Ga)", "isotope": "69Ga", "quadrupole_coupling_size_MHz": 27.4, "highest_NQR_line_MHz": 13.7}}}, "structure": {"cell": {"a": 6.469, "c": 5.392}, "sites": [["Hf", "8m", 0.1504, 0.3221, 0], ["Co", "2a", 0, 0, 0.25], ["Ga", "2c", 0.5, 0.5, 0.25]], "relaxed_in": "r²SCAN", "starting_structure": "a calculated one from the Alexandria database"}, "ground_state": {"method": "r²SCAN", "program": "dft", "energy_above_hull_meV_per_atom": 51, "magnetic_order": "antiferromagnetic", "kind_of_order_is_decided_in_this_method": false}, "notes_on_the_results": {"notes": ["By Löwdin's projections, Ga's p orbital along the axis of Vzz holds 0.74 electrons, and the two across it 0.97 each on average. These counts move charge from anions to cations, so they compare only between sites with like neighbours, and to about 0.03 electron. In our tests such counts followed large changes of a gradient, but not always those of about 10%.", "At Hf and Co, a coarser mesh of k-points may change the gradient by up to a quarter, or by 0.04 × 10²¹ V/m² where it is small.", "The remaining notes are on the crystal's structure and ground state.", "The magnetic order is undecided, since the lowest states are too close to rank with confidence. DFT often gives a metal weak moments that the real one lacks, so this one's may not be real."]}, "run_times": {"this_property": ["r²SCAN single point with electric field gradients, 2 runs (24 atoms, spin-polarised): 3.9 min (192 k-points) and 6.0 min (432 k-points) on 16 vCPUs (Intel Xeon).", "r²SCAN single point (24 atoms, 192 k-points, spin-polarised): 90 s on 16 vCPUs (AMD EPYC).", "Together these used 3.0 vCPU-hours."]}}